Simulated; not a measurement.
{"material": "amorphous Sb₅₅S₁₇Te₁₇Se₁₁", "family": "selector and phase-change alloys", "design": {"base": "Sb", "second": "Se", "second_percent": 11, "third": "Te", "third_percent": 17, "fourth": "S", "fourth_percent": 17}, "nominal_atomic_percent": {"S": 17.0, "Sb": 55.0, "Se": 11.0, "Te": 17.0}, "method": "One cell of this glass, which learned potentials quenched from the melt and DFT then relaxed. One cell's values scatter about the glass's. The melts were cooled under a load, which was chosen to bring six trial glasses near their measured densities. So fast a quench leaves more disorder than a real glass has, and the composition may really crystallise or unmix. VASP then calculated the cells in r²SCAN+rVV10 at one k-point, without spin. A cell counts as relaxed if no force is over 0.15 eV/Å. A learned potential proposes how the ions follow a strain or a field, and directions in which it slides are pinned. That can leave one cell's modulus a fifth too high. The moduli are Voigt's averages, an upper bound. Neighbours are counted within 0.4 Å of the sum of their covalent radii but not across four-membered rings, and their means are over the atoms. The mean bond length averages each kind of bond's median. The formation energy is from the elements' crystals and molecules, whose runs had their own cutoff and k-meshes, with no correction. The electrons' responses are plain r²SCAN's. The spectrum is of independent electrons on a finer mesh, with the empty bands raised by HSE06's shift. Tauc's line is fitted where α is 100,000 to 400,000 per cm. The index is at 1550 nm, from that spectrum alone. The index leaves out the defects' absorption, below the Tauc gap or under 0.25 eV in r²SCAN. A nearly gapless cell's index can be a fifth from the others'.", "check_against_measurements": {"summary": "Against measurements on chalcogenide films and glasses, this method's mean error, and its root-mean-square error in a change, were: density 3% low and 4% (32 cases, and 1 with no value); Young's modulus 14% low and 20% (32 cases); index 7% high and 11% (18 cases); dielectric constant κ 4% high and 24% (8 cases, and 2 with no value); Tauc gap 22% low and 29% (27 cases). Over amorphous materials of all sorts, they were 1% high and 2% for 50 bond lengths, and 1% high and 13% for 53 coordination numbers. Between like materials the Tauc gap did no better than predicting no change. There were too few cases to judge dielectric constant κ. No formation energy or thermal conductivity was compared.", "properties": {"density": {"bar": "met", "least_change_taken_as_resolved": "10%"}, "Young's modulus": {"bar": "missed, with an error in a change of 20%, against a bar of 13% and 44% for predicting no change", "least_change_taken_as_resolved": "22%"}, "refractive index": {"bar": "missed, with an error in a change of 11%, against a bar of 3.5% and 22% for predicting no change", "least_change_taken_as_resolved": "13%"}, "mean bond length": {"bar": "missed, with an error in a change of 2.7% among films, against a bar of 2% and 22% for predicting no change", "least_change_taken_as_resolved": "4%"}, "mean coordination number": {"bar": "missed, with an error in a change of 13% (15% among films), against a bar of 10% and 69% for predicting no change", "least_change_taken_as_resolved": "17%"}}, "failed": {"Tauc gap, between like materials": "an error in a change of 29%, against a bar of 9% and 24% for predicting no change"}}, "atoms_in_the_cell": {"S": 17, "Sb": 56, "Se": 11, "Te": 17}, "density_g_per_cm3": 5.491, "youngs_modulus_gpa": 27.581, "mean_coordination": 2.812, "mean_bond_length_angstrom": 2.761, "formation_energy_ev_per_atom": -0.051, "bulk_modulus_gpa": 19.289, "shear_modulus_gpa": 10.93, "failures": [], "structure_from_the_learned_potential": {"cubic_cell_side_angstrom": 14.486, "positions_angstrom": {"S": [[3.323, 10.998, 3.829], [3.272, 2.175, 6.112], [14.323, 1.6, 6.011], [2.031, 7.462, 3.588], [1.293, 7.607, 10.545], [10.533, 2.054, 5.311], [5.375, 9.818, 14.001], [11.165, 6.787, 8.32], [9.38, 1.387, 14.204], [11.951, 2.537, 8.66], [5.656, 1.057, 13.424], [0.402, 4.732, 12.549], [9.269, 5.612, 3.811], [13.906, 1.475, 2.425], [12.465, 7.593, 11.878], [0.489, 4.486, 8.181], [12.298, 13.775, 7.249]], "Sb": [[0.326, 13.75, 11.343], [5.683, 4.85, 8.26], [12.506, 0.387, 4.99], [8.711, 3.389, 12.943], [8.29, 3.558, 2.893], [10.372, 10.642, 8.442], [0.712, 0.959, 9.016], [1.061, 9.868, 3.916], [5.244, 1.69, 2.7], [9.285, 7.191, 14.399], [10.57, 2.18, 1.755], [8.935, 0.165, 7.625], [2.168, 5.319, 9.824], [10.353, 12.478, 6.234], [9.288, 11.729, 14.356], [14.298, 2.909, 0.329], [4.637, 2.954, 0.094], [10.299, 8.337, 6.618], [11.217, 11.66, 2.032], [3.899, 8.739, 1.283], [7.311, 10.258, 11.161], [5.089, 4.522, 11.359], [10.779, 6.98, 2.357], [14.323, 6.662, 2.739], [10.894, 5.578, 12.081], [0.509, 13.472, 1.026], [8.05, 13.431, 11.717], [13.134, 4.198, 10.706], [9.117, 6.414, 9.891], [10.543, 1.76, 10.631], [14.013, 11.751, 6.879], [10.514, 13.329, 10.333], [7.106, 0.805, 5.438], [3.78, 9.042, 12.162], [7.304, 13.505, 1.228], [3.738, 12.818, 13.918], [0.483, 7.172, 12.845], [4.99, 2.044, 7.845], [12.483, 12.066, 12.08], [5.52, 8.955, 5.467], [2.736, 13.247, 4.709], [7.77, 9.465, 1.116], [14.195, 7.844, 6.986], [6.686, 2.036, 11.396], [10.731, 3.876, 6.96], [0.89, 2.691, 3.967], [7.244, 11.07, 8.404], [6.697, 13.729, 9.164], [11.122, 9.228, 13.376], [1.724, 11.478, 10.333], [5.62, 8.032, 10.156], [1.426, 5.641, 6.166], [4.125, 3.839, 4.421], [1.874, 0.54, 13.456], [1.894, 13.051, 7.922], [7.23, 11.271, 4.903]], "Se": [[6.976, 6.208, 11.961], [12.78, 1.956, 11.99], [6.277, 4.563, 5.513], [5.572, 13.212, 5.798], [1.561, 9.646, 6.503], [6.123, 11.548, 2.493], [13.056, 8.33, 4.699], [9.56, 8.983, 10.949], [0.102, 12.693, 4.275], [3.035, 0.301, 2.487], [3.451, 6.546, 7.889]], "Te": [[4.34, 12.267, 11.23], [3.239, 1.693, 10.123], [9.523, 9.478, 3.435], [12.337, 13.758, 0.104], [3.483, 6.683, 13.77], [5.952, 7.492, 2.766], [1.705, 4.547, 1.547], [8.408, 3.532, 8.696], [8.955, 14.19, 3.37], [4.576, 10.16, 8.238], [7.064, 4.663, 0.532], [12.984, 9.627, 1.128], [7.563, 7.619, 7.019], [11.903, 4.487, 0.651], [1.489, 11.086, 14.183], [13.445, 4.7, 4.591], [13.084, 10.445, 9.501]]}}, "structure_relaxed_by_dft": {"cubic_cell_side_angstrom": 14.652, "positions_angstrom": {"S": [[3.403, 11.118, 4.044], [3.358, 2.698, 6.018], [14.612, 1.454, 6.011], [2.083, 7.581, 3.546], [1.286, 8.071, 11.248], [10.822, 2.129, 5.322], [5.63, 9.873, 14.277], [11.131, 6.783, 8.671], [9.544, 1.47, 14.273], [12.166, 2.824, 8.765], [5.808, 1.083, 13.554], [0.346, 4.971, 12.997], [9.23, 5.606, 3.774], [14.079, 1.488, 2.401], [12.594, 7.676, 12.074], [0.307, 4.474, 7.881], [12.44, 13.867, 7.262]], "Sb": [[0.453, 13.765, 11.552], [5.694, 5.128, 8.837], [12.687, 0.389, 5.033], [8.783, 3.461, 13.086], [8.407, 3.503, 2.834], [10.467, 10.776, 8.679], [0.428, 0.777, 9.174], [1.101, 10.006, 3.887], [5.343, 1.561, 2.658], [9.315, 7.3, 14.57], [10.729, 2.168, 1.718], [9.135, 0.053, 7.486], [1.864, 4.783, 9.761], [10.564, 12.448, 6.3], [9.35, 11.87, 14.419], [14.485, 3.024, 0.338], [4.721, 2.915, 0.094], [10.444, 8.396, 6.915], [11.243, 11.704, 2.029], [4.089, 8.959, 1.383], [7.197, 10.264, 11.419], [4.849, 4.543, 11.629], [10.713, 7.114, 2.419], [14.578, 6.743, 2.692], [11.122, 5.619, 12.305], [0.529, 13.632, 1.052], [8.216, 13.923, 11.66], [13.535, 4.471, 10.961], [9.182, 6.429, 10.207], [10.844, 2.042, 10.742], [14.237, 11.818, 6.955], [10.747, 13.826, 10.355], [7.21, 0.629, 5.323], [3.421, 9.037, 12.229], [7.393, 13.505, 1.201], [3.799, 12.916, 14.074], [0.321, 7.42, 13.392], [5.411, 2.566, 7.48], [12.588, 12.454, 12.233], [5.646, 8.968, 5.607], [2.757, 13.395, 4.739], [7.758, 9.587, 1.113], [14.376, 7.832, 6.874], [6.77, 2.103, 11.497], [10.717, 3.923, 7.067], [0.928, 2.635, 3.987], [7.324, 11.118, 8.651], [6.895, 13.877, 9.084], [11.177, 9.26, 13.536], [1.98, 11.594, 10.384], [5.54, 8.133, 10.406], [1.493, 5.661, 6.048], [4.482, 3.952, 4.216], [1.935, 0.459, 13.626], [1.924, 13.241, 8.005], [7.35, 11.298, 4.94]], "Se": [[6.537, 6.413, 12.313], [13.137, 2.136, 12.043], [6.609, 4.159, 5.69], [5.65, 13.245, 5.813], [1.537, 9.7, 6.507], [6.187, 11.608, 2.591], [13.281, 8.45, 4.612], [9.481, 8.924, 11.139], [0.161, 12.779, 4.301], [3.021, 0.356, 2.544], [3.368, 6.305, 8.183]], "Te": [[4.443, 12.706, 11.33], [2.899, 2.01, 9.823], [9.697, 9.629, 3.635], [12.52, 13.942, 0.099], [3.291, 6.922, 14.134], [6.094, 7.501, 2.739], [1.816, 4.562, 1.64], [8.416, 3.225, 8.69], [9.064, 14.209, 3.352], [4.67, 10.331, 8.137], [7.103, 4.628, 0.495], [13.056, 9.732, 1.084], [7.716, 7.541, 7.015], [12.093, 4.508, 0.871], [1.524, 11.211, 14.343], [13.685, 4.782, 4.589], [13.223, 10.65, 9.554]]}}, "run_times": ["melt and quench on a learned NEP in LAMMPS, and an anneal on PET-MAD-S 1.6, 6 runs (99 to 101 atoms): 1,184 to 1,487 s each on 4 vCPUs (AMD EPYC).", "r²SCAN+rVV10 relaxation in VASP, 5 runs (99 to 101 atoms): 698 to 1,255 s each on 16 vCPUs (AMD EPYC, Intel Xeon).", "r²SCAN response to a field in VASP, with no result, 2 runs: 89 to 139 s each on 16 vCPUs (AMD EPYC, Intel Xeon).", "r²SCAN+rVV10 elastic constants in VASP, 5 runs (99 to 101 atoms): 1,057 to 2,829 s each on 16 vCPUs (AMD EPYC).", "HSE06 levels in VASP, 3 runs (99 to 101 atoms): 249 to 310 s each on 16 vCPUs (AMD EPYC).", "r²SCAN optical spectrum in VASP, 3 runs (99 to 101 atoms): 528 to 1,248 s each on 16 vCPUs (AMD EPYC).", "r²SCAN response to a field in VASP (101 atoms): 4,306 s on 16 vCPUs (AMD EPYC).", "r²SCAN+rVV10 force constants in VASP (101 atoms): 1,021 s on 16 vCPUs (AMD EPYC)."]}